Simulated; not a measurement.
{"formula": "CH2N4O", "space_group": "P4_12_12", "property": "band gap under pressure", "method": {"name": "r²SCAN+rVV10, from cells of slightly less and more volume with the shape and atoms relaxed, at 0 K", "program": "dft", "known_error": "In our tests of r²SCAN on nine mostly stiff crystals without moments, the gap's dE/d ln V was on average 1.0 eV from the measured one and its dE/dP 7 meV per GPa, though a soft crystal's error per GPa can be many times that."}, "notes": ["Its molecules, chains or layers are only weakly bound to one another, so the modulus, and any slope per GPa, is rough.", "The remaining notes are on the crystal's structure and ground state.", "In a crystal of molecules, the gap in r²SCAN+rVV10 was typically 35 to 45% narrower than by G₀W₀ in our tests."], "values": {"gap_slope_with_pressure_meV_per_GPa": -116, "gap_slope_with_log_volume_eV": 1.65, "least_direct_gap_slope_with_log_volume_eV": 1.63, "hydrostatic_bulk_modulus_GPa": 14.2}, "structure": {"cell": {"a": 5.369, "c": 10.965}, "sites": [["C", "4a", 0.0156, 0.0156, 0], ["H", "8b", 0.1348, 0.7344, 0.1271], ["O", "4a", 0.1799, 0.1799, 0], ["N", "8b", 0.0119, 0.7959, 0.0608], ["N", "8b", 0.1707, 0.7001, 0.7871]], "relaxed_in": "r²SCAN+rVV10", "starting_structure": "a measured one from the Crystallography Open Database"}, "ground_state": {"method": "r²SCAN+rVV10", "program": "dft", "energy_above_hull_meV_per_atom": 272, "band_gap_eV": 4.76, "magnetic_order": "none"}, "notes_on_the_results": {"notes": ["With 2% less and more volume (steps of 0.02 in ln V), and the shape and atoms relaxed, the pressure changes by +0.30 and −0.27 GPa, which is a bulk modulus of 14.2 GPa. Each 1% of volume changes a by 0.46% and c by 0.09%.", "The r²SCAN+rVV10 gap changes by −34 meV when squeezed and by +32 meV when stretched, so dE/d ln V is 1.65 eV and dE/dP is −116.4 meV per GPa.", "The gap stays direct, so the least direct gap has nearly the same slope.", "The remaining notes are on the crystal's structure and ground state.", "Its volume ends 6% smaller than in the measured structure from which it began. The calculation leaves out thermal and zero-point expansion."]}, "run_times": {"this_property": ["r²SCAN+rVV10 relaxation in a fixed cell, 5 runs (32 atoms, 128 k-points): from 15 s (1 step) to 35 s (7 steps) on 16 vCPUs (Intel Xeon), summing to 2.1 min.", "r²SCAN+rVV10 single point with band energies, 3 runs (32 atoms, 36 k-points, bands at 18 k-points): 9 to 11 s each on 16 vCPUs (Intel Xeon), summing to 30 s.", "Together these used 41 vCPU-minutes."]}}